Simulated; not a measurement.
{"formula": "Fe4OF7", "space_group": "P2_1", "property": "altermagnetism and spin splitting", "method": {"name": "r²SCAN+U (U = 2.5 eV on Fe)", "program": "dft", "known_error": "Its classing of a given order agreed with a second analysis for all 137 antiferromagnets in our tests, so it is as sure as the calculated order and structure."}, "notes": ["In the calculated order, spins are opposed in all of the Fe2–Fe4 pairs at 3.06 Å and in none of the Fe1–Fe3 pairs at 3.30 Å. An element's sites are numbered as they come in the structure. The real crystal's pattern can be another.", "The remaining notes are on the crystal's structure and ground state.", "In our tests on five chlorides and bromides, the gap in r²SCAN with a U was up to 1.5 eV too narrow. We have tested no fluoride, whose gap may be several eV too narrow.", "r²SCAN+U can choose the wrong magnetic order, or give one to a crystal that really has none."], "structure": {"cell": {"a": 5.709, "b": 4.702, "c": 10.786, "beta": 99.1}, "sites": [["Fe", "2a", 0.016, 0, 0.2552], ["Fe", "2a", 0.243, 0.4733, 0.4901], ["Fe", "2a", 0.2463, 0.9895, 0.9936], ["Fe", "2a", 0.4806, 0.4653, 0.2546], ["O", "2a", 0.2409, 0.2925, 0.3171], ["F", "2a", 0.0304, 0.7932, 0.4282], ["F", "2a", 0.0371, 0.6678, 0.9304], ["F", "2a", 0.2348, 0.1844, 0.8157], ["F", "2a", 0.2711, 0.6955, 0.6735], ["F", "2a", 0.2839, 0.78, 0.1695], ["F", "2a", 0.4657, 0.1933, 0.5855], ["F", "2a", 0.468, 0.2911, 0.0804]], "relaxed_in": "r²SCAN+U (U = 2.5 eV on Fe)", "starting_structure": "a calculated one from the Alexandria database"}, "values": {"is_altermagnet": false, "largest_spin_moment_within_a_sphere_μB": 3.82, "best_other_order_less_best_altermagnet_meV_per_magnetic_atom": -2.6}, "ground_state": {"method": "r²SCAN+U", "program": "dft", "energy_above_hull_meV_per_atom": 35, "magnetic_order": "antiferromagnetic"}, "notes_on_the_results": {"notes": ["It isn't an altermagnet, since a translation takes one spin's atoms to the other's, which makes the two spins' bands the same at every k-point. Of the orders that were searched, the best altermagnet lies 2.6 meV per Fe higher."]}}